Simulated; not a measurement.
{"formula": "RbSbS2", "space_group": "P-1", "property": "spontaneous polarisation and its reversal", "method": {"name": "the symmetry of the structure as r²SCAN+rVV10 relaxed it, within 0.03 Å", "program": "dft", "known_error": "A shallow polar well can be lost in this method, as that of SbSI, a real ferroelectric, was in our tests."}, "notes": ["The values leave out spin–orbit coupling.", "The remaining notes are on the crystal's structure and ground state.", "A measured crystal that otherwise matches it is reported with a distortion to a lower symmetry, which the calculated one lacks.", "The gap in r²SCAN+rVV10 is typically 20 to 30% too narrow, by our tests."], "caution": "The crystal's structure or ground state is in some doubt; see the notes after the results.", "structure": {"cell": {"a": 6.449, "b": 6.466, "c": 12.098, "alpha": 101.12, "beta": 99.45, "gamma": 103.98}, "sites": [["Rb", "2i", 0.1703, 0.436, 0.3467], ["Rb", "2i", 0.2116, 0.8905, 0.078], ["Sb", "2i", 0.2848, 0.9875, 0.5871], ["Sb", "2i", 0.3054, 0.4164, 0.8462], ["S", "2i", 0.2614, 0.0236, 0.8179], ["S", "2i", 0.2918, 0.3752, 0.6239], ["S", "2i", 0.3053, 0.4224, 0.0921], ["S", "2i", 0.328, 0.983, 0.3666]], "relaxed_in": "r²SCAN+rVV10", "starting_structure": "a measured one from the Crystallography Open Database"}, "values": {"spontaneous_polarisation_μC_per_cm2": 0}, "ground_state": {"method": "r²SCAN+rVV10", "program": "dft", "energy_above_hull_meV_per_atom": 0, "magnetic_order": "none"}, "notes_on_the_results": {"notes": ["The polar starting structure relaxes into one that isn't polar, and so has nothing to reverse.", "The remaining notes are on the crystal's structure and ground state.", "The crystal's relaxation began in space group P1 with 16 atoms in the primitive cell, and ended within 0.03 Å of the higher symmetry of space group P-1.", "Only estimates put some other structures of this formula higher, so one may still be lower. They rest partly on a stored DFT result in the DFT code's r²SCAN, shifted by a fit to the scale of the DFT code's r²SCAN+rVV10, and partly on a structure that a learned potential relaxed, and DFT didn't."]}}